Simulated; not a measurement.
{"formula": "Sc2Ru2C3", "space_group": "C2/m", "property": "electric field gradients and quadrupole couplings", "method": {"name": "r²SCAN", "program": "dft", "known_error": "In our tests on 74 crystals, 83 quadrupole couplings of various elements lay typically 10% from the measured ones, and within 25% four times in five, though small ones can be far off."}, "notes": ["The gradients are for atoms at rest. Vzz is the tensor's principal value of largest size. A coupling is the size of eQVzz/h, for the isotope's tabulated quadrupole moment Q (Stone, IAEA, INDC(NDS)-0833, 2021). A site's number counts its element's sites in the structure's order."], "caution": "Some of these results are doubtful; see the notes after them.", "values": {"sites": {"Sc": {"Vzz_1e21_V_per_m2": 1.93, "asymmetry": 0.32, "Vzz_axis": "at 14° to its shortest bond (to C)", "isotope": "45Sc", "quadrupole_coupling_size_MHz": 10.3, "highest_NQR_line_MHz": 2.18}, "Ru": {"Vzz_1e21_V_per_m2": -5.74, "asymmetry": 0.87, "isotope": "101Ru", "quadrupole_coupling_size_MHz": 63.8, "highest_NQR_line_MHz": 17.2}, "C1": {"Vzz_1e21_V_per_m2": -1.53, "asymmetry": 0.38}, "C2": {"Vzz_1e21_V_per_m2": -1.42, "asymmetry": 0.16}}}, "structure": {"cell": {"a": 10.718, "b": 3.243, "c": 5.404, "beta": 110.71}, "sites": [["Sc", "4i", 0.3862, 0, 0.1593], ["Ru", "4i", 0.1561, 0, 0.3265], ["C", "2a", 0, 0, 0], ["C", "4i", 0.2441, 0, 0.7349]], "relaxed_in": "r²SCAN", "starting_structure": "a calculated one from the Alexandria database"}, "ground_state": {"method": "r²SCAN", "program": "dft", "energy_above_hull_meV_per_atom": 57, "magnetic_order": "none"}, "notes_on_the_results": {"notes": ["At Ru, C1 and C2, a coarser mesh of k-points may change the gradient by up to a quarter, or by 0.04 × 10²¹ V/m² where it is small.", "Where the asymmetry is near 1, Vzz's sign and axis say little."]}, "run_times": {"this_property": ["r²SCAN single point with electric field gradients, 2 runs (7 atoms): 13 s (2,304 k-points) and 23 s (4,800 k-points) on 16 vCPUs (AMD EPYC)."]}}